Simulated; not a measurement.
{"formula": "HfWCr", "space_group": "Imma", "property": "Bader charges", "method": {"name": "r²SCAN, with Bader's analysis of the density", "program": "our DFT code", "known_error": "In our tests on over 100 crystals, our DFT code's and VASP's mean charges of an element differed by 0.01 e in the median, and by about 0.3 e at most, in perchlorates, where our DFT code's match a calculation with all the electrons."}, "notes": ["A Bader charge is not an oxidation state: in a salt it's usually smaller, and in an alloy it also counts how the atoms share the space.", "Our own script averages the atoms' charges, and gives any maximum of the density on a bond between two like atoms of a non-metal or metalloid to those atoms.", "Electrons between the atoms, as in an electride, count as an atom's unless the density has a maximum there.", "The values leave out spin–orbit coupling.", "The remaining notes are on the crystal's structure and ground state.", "r²SCAN puts the magnetic metals Cr, Fe and Co too low in energy beside many of their compounds, so one that has been made can seem unstable, most of all where that element is among its competing phases.", "r²SCAN can give a metal moments that are too large, or that the real one lacks, and can choose the wrong order."], "values": {"mean_charges_e": {"Hf": 1.4, "W": -1.21, "Cr": -0.2}, "mean_basin_volumes_Å3": {"Hf": 14.3, "W": 21.3, "Cr": 14.1}}, "structure": {"cell": {"a": 5.148, "b": 5.28, "c": 7.318}, "sites": [["Hf", "4e", 0, 0.25, 0.6237], ["W", "4a", 0, 0, 0], ["Cr", "4c", 0.25, 0.25, 0.25]], "relaxed_in": "r²SCAN", "starting_structure": "a calculated one from the Alexandria database"}, "ground_state": {"method": "r²SCAN", "program": "our DFT code", "energy_above_hull_meV_per_atom": 63, "magnetic_order": "antiferromagnetic"}, "run_times": {"this_property": ["Our DFT code, r²SCAN single point with Bader charges (6 atoms, 10×10×10 k-mesh, spin-polarised): 77 s on 16 vCPUs (AMD EPYC)."]}}